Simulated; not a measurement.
{"formula": "RaMn(SO4)2", "space_group": "C2/m", "property": "orbital make-up of the electronic states", "method": {"name": "r²SCAN+U (U = 1.7 eV on Mn), with Löwdin's projections of the states", "program": "our DFT code", "known_error": "In our tests on eleven compounds of Cr to Ni, VASP's U, which acts on other orbitals than our DFT code's, gave the d states 1 to 9 points more of the valence edge, in one made the lowest empty state another band's, and moved the d states' centre up by up to 0.4 eV and the anion's p down by up to 0.6 in the five where those were compared, while another choice of orbitals often changes a share by 10 to 60% of itself."}, "notes": ["Our DFT code projects the states on free atoms' orbitals, made orthogonal by Löwdin's method, and our own script averages over energy, so counts and shares are approximate.", "A shell's centre is the mean energy of the middle 80% of its filled states, over all its element's atoms, and its marks are the means around their 10% and 90% points. Its count includes its share of the bonds, so a formally empty shell has one too.", "What a shell has below the lowest energy that is counted, as in the 2s bands of N, O and F, is left out, so its count can be short.", "Energies are from the valence-band top, and states are counted down to −12 eV. A shell may have gaps between its marks, so its centre is a mean and needn't be a level. Weight in a distant band can pull a mark far out, and the centre too.", "The U lowers the filled states of the shell that it acts on and raises the empty ones, so these figures depend on its size.", "The shares of the highest filled and the lowest empty state are means over any states that are degenerate with them. Those within 0.3 eV can differ, since a flatter band nearby can outweigh that state.", "The empty d shell of Ra is projected on for the shares, and not for the counts.", "The d shell of Ra is wide enough to take in part of the neighbours' states, so its weight in the filled states can be too high.", "The values leave out spin–orbit coupling.", "The remaining notes are on the crystal's structure and ground state.", "Nearly all the compounds of Ra from which the hull is built are copies of like elements' compounds, so a missing competing phase is likelier than usual.", "In our tests on oxides of divalent Mn or Ni, the gap in r²SCAN with a U was mostly too narrow, by up to 1.8 eV.", "r²SCAN+U can choose the wrong magnetic order, or give one to a crystal that really has none."], "caution": "Some of these results are doubtful; see the notes after them.", "values": {"filled_shells": {"Mn 3d": {"electrons_per_atom": 5.1, "centre_eV": -1.76, "lower_mark_eV": -4.8, "upper_mark_eV": -0.2}, "S 3p": {"electrons_per_atom": 1.2, "centre_eV": -7.11, "lower_mark_eV": -7.8, "upper_mark_eV": -4.6}, "O 2p": {"electrons_per_atom": 5.0, "centre_eV": -3.89, "lower_mark_eV": -7.9, "upper_mark_eV": -1.4}}, "shares_within_0.3_eV_of_the_valence_band_top_percent": {"Mn 3d": 59, "O 2p": 35, "S 3p": 1, "the rest": 5}, "shares_within_0.3_eV_of_the_conduction_band_bottom_percent": {"Ra 6d": 7, "Mn 3d": 4, "O 2p": 3, "S 3p": 1, "the rest": 85}, "shares_of_the_highest_filled_state_percent": {"Mn 3d": 56, "O 2p": 39, "the rest": 5}, "shares_of_the_lowest_empty_state_percent": {"Ra 6d": 6, "Mn 3d": 2, "O 2p": 2, "the rest": 91}}, "structure": {"cell": {"a": 8.483, "b": 5.331, "c": 8.077, "beta": 94.61}, "sites": [["Ra", "2a", 0, 0, 0], ["Mn", "2c", 0, 0, 0.5], ["S", "4i", 0.3719, 0, 0.7137], ["O", "4i", 0.2423, 0, 0.5843], ["O", "4i", 0.3166, 0, 0.8843], ["O", "8j", 0.0284, 0.2729, 0.3015]], "relaxed_in": "r²SCAN+U (U = 1.7 eV on Mn)", "starting_structure": "a guess, made by putting other elements into a structure that a learned potential had relaxed, and scaling its cell"}, "ground_state": {"method": "r²SCAN+U", "program": "our DFT code", "energy_above_hull_meV_per_atom": 18, "magnetic_order": "antiferromagnetic"}, "notes_on_the_results": {"notes": ["The rest of the states lies in shells that aren't named, such as most elements' outer s, or in no orbital, as between the atoms. At the conduction-band bottom it is so large that the named shells are a poor description. Most metals' empty p shells aren't projected on, so their neighbours' counts and shares take in part of that weight.", "The remaining notes are on the crystal's structure and ground state.", "The crystal's relaxation moved far from the starting structure."]}, "run_times": {"this_property": ["Our DFT code, r²SCAN+U single point with density of states, 2 runs (24 atoms, 45 k-points, 462-point k-mesh for the density of states, spin-polarised): 80 to 84 s each on 16 vCPUs (AMD EPYC).", "Of these, the runs added for the analysis of the shells (methods run: r²SCAN+U) used 22 vCPU-minutes.", "Of these, the runs added for the analysis of the band edges (methods run: r²SCAN+U) used 21 vCPU-minutes.", "A calculation may also rest on runs that weren't added for it."]}}